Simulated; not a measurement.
{"formula": "Ti2VC2", "space_group": "C2/m", "property": "electric field gradients and quadrupole couplings", "method": {"name": "r²SCAN", "program": "dft", "known_error": "In our tests on 74 crystals, none a known magnet or with a U, 83 quadrupole couplings lay typically 10% from the measured ones, but small ones can be far off, and in four salts with nearly degenerate d orbitals Fe's Mössbauer splittings were mostly 1.6 to 3 times too large."}, "notes": ["The gradients are for atoms at rest. Vzz is the tensor's principal value of largest size. A coupling is the size of eQVzz/h, for the isotope's tabulated quadrupole moment Q (Stone, IAEA, INDC(NDS)-0833, 2021). A site's number counts its element's sites in the structure's order.", "The gradients are those of the magnetic state, whose order, uneven filling of the orbitals or slight distortion can give a site a gradient or an asymmetry that the structure's symmetry forbids. Where it makes a site's atoms differ, the largest is given. An NQR line leaves out the hyperfine field of that order, which would split it.", "The remaining notes are on the crystal's structure and ground state.", "r²SCAN can give a metal moments that are too large, or that the real one lacks, and can choose the wrong order."], "caution": "Some of these results are doubtful; see the notes after them.", "structure": {"cell": {"a": 9.592, "b": 4.34, "c": 5.967, "beta": 111.72}, "sites": [["Ti", "4i", 0.0139, 0, 0.2474], ["Ti", "4i", 0.3329, 0, 0.9169], ["V", "4i", 0.3473, 0, 0.4033], ["C", "4i", 0.1699, 0, 0.0881], ["C", "4i", 0.4958, 0, 0.7401]], "relaxed_in": "r²SCAN", "starting_structure": "a calculated one from the Alexandria database"}, "values": {"sites": {"Ti1": {"Vzz_1e21_V_per_m2": 2.06, "asymmetry": 0.8, "isotope": "49Ti", "quadrupole_coupling_size_MHz": 12.3, "highest_NQR_line_MHz": 2.46}, "Ti2": {"Vzz_1e21_V_per_m2": 2.64, "asymmetry": 0.27, "isotope": "49Ti", "quadrupole_coupling_size_MHz": 15.7, "highest_NQR_line_MHz": 3.35}, "V": {"Vzz_1e21_V_per_m2": -9.5, "asymmetry": 0.8, "Vzz_axis": "towards a neighbouring C", "isotope": "51V", "quadrupole_coupling_size_MHz": 11.9, "highest_NQR_line_MHz": 2.38}, "C1": {"Vzz_1e21_V_per_m2": 0.77, "asymmetry": 0.62}, "C2": {"Vzz_1e21_V_per_m2": -0.81, "asymmetry": 0.95}}}, "ground_state": {"method": "r²SCAN", "program": "dft", "energy_above_hull_meV_per_atom": 73, "magnetic_order": "antiferromagnetic"}, "notes_on_the_results": {"notes": ["By Löwdin's projections, V's d orbitals hold 3.79 electrons, and dxy + dx²−y² − (dxz + dyz)/2 − dz² is +0.02, with z along the axis of Vzz. These counts move charge from anions to cations, so they compare only between sites with like neighbours, and to about 0.03 electron. A positive imbalance makes Vzz more positive, but uneven p orbitals, which aren't counted, often outweigh it.", "At Ti1, Ti2, C1 and C2, a coarser mesh of k-points may change the gradient by up to a quarter, or by 0.04 × 10²¹ V/m² where it is small.", "Where the asymmetry is near 1, Vzz's sign and axis say little."]}, "run_times": {"this_property": ["r²SCAN single point with electric field gradients, 2 runs (20 atoms, spin-polarised): 46 s (432 k-points) and 84 s (864 k-points) on 16 vCPUs (AMD EPYC).", "r²SCAN single point (20 atoms, 480 k-points, spin-polarised): 65 s on 16 vCPUs (AMD EPYC).", "Together these used 52 vCPU-minutes."]}}